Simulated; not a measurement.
{"material": "amorphous Al₀.₈Zr₀.₂O₁.₆ on GaN", "family": "amorphous insulators on GaN and silicon carbide", "design": {"channel": "GaN", "host": "Al", "guest": "Zr", "share": 0.2, "nitrogen": 0}, "what": "one cell of amorphous Al₀.₈Zr₀.₂O₁.₆", "formula": "Al36Zr9O72", "method": "Quenched from the melt with the learned potential PET-MAD, which also gave the vibrations, and relaxed with its cell in r²SCAN (our DFT code). The gap with vibrations is from one snapshot, so its difference from the gap at rest is noisy. A gap is at Γ. It passes over one filled level for every 20 anions, and up to as many empty ones that are spread over fewer than ten atoms. Our DFT code is version 0.2.0, and VASP is version 6.6.1, in our patched build r10. PET-MAD gives forces in two ways, as the gradient of its energy and by a quicker direct prediction, which needn't agree with it. This cell was quenched with the gradient, and the glasses in the method's own check against measurements with the direct forces. The optical permittivity is from r²SCAN in VASP.", "check_against_measurements": {"summary": "Barriers for holes were compared with 18 photoemission values from three groups, mostly of simple oxides on GaN. A change of insulator within one group's values was 0.63 eV off, against 1.03 eV for predicting no change, but among the metal oxides alone it was hardly better than predicting no change. Barriers for electrons failed the same check (1.6 eV off, no better than no change), and oxynitrides, the interface's own dipole and the other properties are unchecked.", "properties": {"barrier for holes": {"bar": "missed, with an error in a change of 0.63 eV, where 0.5 was allowed and predicting no change gives 1.03", "least_change_taken_as_resolved": "0.65 eV"}}, "failed": {"barrier for electrons": "an error in a change of 1.63 eV, against a bar of 0.50 and 1.60 for predicting no change"}}, "known_limit": "Against 12 measured cases on GaN and SiC, ten of this method's conduction edges were within about 0.8 eV, as often high as low. MgO's was about 3 eV too low, and that of an oxide of Al and Ti 1.5 eV too high. So a change in the barrier for electrons between insulators was no better than predicting none.", "caveats": ["By our own rule, a cell is partly crystallised if its cations' strongest Bragg peak is over half a perfect crystal's. Glassy ones have 0.15 to 0.4 of it, and some lie between.", "The hybrid's gaps of these glasses can miss those of real films by about 2 eV either way. Silica's is 9.9 eV against a measured 8.9 (Afanas'ev and Stesmans, 2000), and MgO's barriers on GaN are 2.3 eV for holes and 0.1 for electrons, against a measured 1.2 and 2.8 (Supardan and colleagues, 2019)."], "quench_ps": 13.8, "partly_crystallised": false, "density_g_cm3": 3.39, "optical_permittivity_zz": 2.941, "gap_ev": {"r2scan": 4.547, "hse06": 5.659, "dielectric_dependent_pbe0": 7.299, "dielectric_dependent_pbe0_with_vibrations": 6.749}, "cations": {"Al": {"anions_around": 4.5, "median_bond_angstrom": 1.805}, "Zr": {"anions_around": 6.667, "median_bond_angstrom": 2.139}}, "largest_force_left_ev_angstrom": 0.046, "structure_from_learned_potential": {"lattice_angstrom": [[11.31, 0.0, 0.0], [0.0, 11.31, 0.0], [0.0, 0.0, 11.31]], "sites_fractional": [["O", 0.7725, 0.0684, 0.3059], ["O", 0.2507, 0.5129, 0.52], ["O", 0.695, 0.3005, 0.5957], ["O", 0.017, 0.6518, 0.5706], ["Al", 0.3191, 0.7885, 0.4989], ["Al", 0.9658, 0.2843, 0.5288], ["Al", 0.777, 0.6882, 0.7326], ["Al", 0.0069, 0.7466, 0.7017], ["O", 0.0326, 0.7416, 0.2536], ["O", 0.7007, 0.6048, 0.0234], ["O", 0.1011, 0.5754, 0.3728], ["Al", 0.2596, 0.913, 0.9821], ["Zr", 0.2424, 0.9717, 0.7392], ["O", 0.2542, 0.0558, 0.9061], ["Al", 0.0784, 0.602, 0.1974], ["Al", 0.761, 0.7655, 0.3548], ["Al", 0.4753, 0.324, 0.0255], ["O", 0.758, 0.1115, 0.0225], ["O", 0.226, 0.1149, 0.4527], ["Al", 0.9489, 0.3235, 0.8595], ["O", 0.507, 0.4945, 0.5846], ["Al", 0.6742, 0.2053, 0.9303], ["O", 0.045, 0.4454, 0.1902], ["Al", 0.7084, 0.7426, 0.9589], ["O", 0.2401, 0.1062, 0.119], ["O", 0.6625, 0.7335, 0.8152], ["Al", 0.2098, 0.091, 0.2793], ["Zr", 0.3966, 0.0647, 0.4999], ["O", 0.1689, 0.8037, 0.4465], ["O", 0.6303, 0.3442, 0.999], ["O", 0.8686, 0.6704, 0.4056], ["O", 0.3817, 0.9118, 0.0759], ["O", 0.9282, 0.0087, 0.1302], ["Al", 0.8516, 0.5569, 0.509], ["O", 0.3992, 0.4594, 0.0379], ["O", 0.6096, 0.2919, 0.3428], ["O", 0.0186, 0.6428, 0.0498], ["O", 0.2884, 0.4009, 0.3138], ["O", 0.2365, 0.5832, 0.1948], ["Al", 0.6518, 0.4556, 0.5795], ["Al", 0.3442, 0.5961, 0.0825], ["Al", 0.1771, 0.1841, 0.9669], ["O", 0.9932, 0.1275, 0.4872], ["Zr", 0.7063, 0.1779, 0.4398], ["O", 0.297, 0.8352, 0.8499], ["O", 0.8615, 0.2654, 0.4035], ["O", 0.2049, 0.3209, 0.0482], ["O", 0.4492, 0.6873, 0.1562], ["Al", 0.2366, 0.2751, 0.4301], ["O", 0.9496, 0.8885, 0.4685], ["Al", 0.4527, 0.3365, 0.3174], ["Al", 0.3707, 0.5542, 0.6134], ["Zr", 0.7392, 0.9533, 0.1282], ["O", 0.1231, 0.8783, 0.0325], ["O", 0.3359, 0.7083, 0.6385], ["O", 0.6095, 0.1625, 0.7896], ["O", 0.563, 0.9487, 0.2235], ["O", 0.1368, 0.3173, 0.5455], ["Al", 0.5768, 0.9096, 0.3856], ["Al", 0.2579, 0.5559, 0.3597], ["O", 0.5113, 0.1441, 0.9853], ["Al", 0.4564, 0.1643, 0.8231], ["O", 0.6093, 0.7379, 0.3237], ["Al", 0.0263, 0.5988, 0.897], ["O", 0.5689, 0.0616, 0.4466], ["O", 0.4455, 0.2651, 0.1733], ["O", 0.7726, 0.4359, 0.1896], ["O", 0.7232, 0.4881, 0.4401], ["Al", 0.1788, 0.359, 0.196], ["O", 0.5257, 0.4859, 0.2889], ["O", 0.7124, 0.8727, 0.4606], ["O", 0.3933, 0.0926, 0.6978], ["Al", 0.9136, 0.382, 0.1436], ["Al", 0.823, 0.9218, 0.5606], ["O", 0.8531, 0.8089, 0.6637], ["O", 0.1966, 0.2691, 0.8218], ["Al", 0.7372, 0.1921, 0.7025], ["O", 0.0876, 0.0033, 0.3097], ["O", 0.3944, 0.257, 0.4443], ["O", 0.9077, 0.655, 0.8115], ["O", 0.4089, 0.3036, 0.8793], ["O", 0.9309, 0.2319, 0.1659], ["Al", 0.0934, 0.5183, 0.5233], ["Al", 0.501, 0.8306, 0.1292], ["Zr", 0.2652, 0.4258, 0.8949], ["Al", 0.2735, 0.6836, 0.798], ["Al", 0.9114, 0.1361, 0.0435], ["Al", 0.4949, 0.6391, 0.3025], ["O", 0.9736, 0.2841, 0.6969], ["O", 0.1182, 0.6774, 0.7937], ["O", 0.1453, 0.2394, 0.2942], ["Zr", 0.9795, 0.8243, 0.1051], ["Al", 0.1247, 0.2426, 0.6893], ["O", 0.2854, 0.9366, 0.5712], ["O", 0.4403, 0.8796, 0.4474], ["Al", 0.7304, 0.4606, 0.0331], ["O", 0.8139, 0.8324, 0.2283], ["O", 0.872, 0.3986, 0.9922], ["O", 0.3155, 0.5234, 0.7562], ["O", 0.0637, 0.4474, 0.8729], ["O", 0.7764, 0.0743, 0.6008], ["Al", 0.0255, 0.7381, 0.4165], ["Zr", 0.1034, 0.9789, 0.5111], ["O", 0.7578, 0.5634, 0.638], ["O", 0.2713, 0.619, 0.9501], ["O", 0.3709, 0.6599, 0.3938], ["Zr", 0.4186, 0.0837, 0.1404], ["O", 0.6182, 0.8465, 0.0354], ["O", 0.0158, 0.1908, 0.9436], ["Al", 0.6749, 0.4297, 0.3088], ["Zr", 0.9449, 0.1159, 0.3086], ["O", 0.9562, 0.4428, 0.5189], ["O", 0.3639, 0.0563, 0.3031], ["O", 0.8021, 0.249, 0.8353], ["O", 0.8316, 0.8381, 0.0004], ["O", 0.0903, 0.8801, 0.6796], ["O", 0.1347, 0.093, 0.6685]]}, "structure_after_r2scan": {"lattice_angstrom": [[11.461, 0.054, -0.062], [0.054, 11.206, -0.155], [-0.062, -0.155, 11.231]], "sites_fractional": [["O", 0.7713, 0.0673, 0.3023], ["O", 0.2512, 0.5125, 0.5183], ["O", 0.694, 0.3036, 0.5971], ["O", 0.0183, 0.6516, 0.5692], ["Al", 0.3201, 0.788, 0.4989], ["Al", 0.9629, 0.284, 0.53], ["Al", 0.7823, 0.6949, 0.7317], ["Al", 0.0097, 0.7478, 0.7019], ["O", 0.0294, 0.7407, 0.255], ["O", 0.7012, 0.6055, 0.0197], ["O", 0.1013, 0.573, 0.372], ["Al", 0.2537, 0.9126, 0.985], ["Zr", 0.2446, 0.9684, 0.7386], ["O", 0.2444, 0.0526, 0.907], ["Al", 0.0788, 0.6018, 0.1953], ["Al", 0.7619, 0.7635, 0.3524], ["Al", 0.4766, 0.3229, 0.0256], ["O", 0.7587, 0.1101, 0.0219], ["O", 0.2275, 0.1176, 0.4536], ["Al", 0.9474, 0.3236, 0.8612], ["O", 0.5089, 0.4985, 0.5837], ["Al", 0.6767, 0.2045, 0.9301], ["O", 0.045, 0.4447, 0.1878], ["Al", 0.7083, 0.7436, 0.9575], ["O", 0.2389, 0.1053, 0.1205], ["O", 0.6663, 0.7386, 0.8116], ["Al", 0.2094, 0.0904, 0.2806], ["Zr", 0.3967, 0.0652, 0.5008], ["O", 0.1696, 0.7999, 0.4459], ["O", 0.6298, 0.344, 0.0004], ["O", 0.8685, 0.668, 0.4042], ["O", 0.381, 0.9108, 0.0726], ["O", 0.9267, 0.0088, 0.1316], ["Al", 0.8514, 0.5557, 0.5071], ["O", 0.3989, 0.4596, 0.0396], ["O", 0.6075, 0.2906, 0.342], ["O", 0.0196, 0.6423, 0.0481], ["O", 0.2887, 0.4015, 0.3117], ["O", 0.235, 0.5857, 0.1955], ["Al", 0.6528, 0.46, 0.5801], ["Al", 0.3423, 0.5978, 0.0852], ["Al", 0.1732, 0.1852, 0.965], ["O", 0.9963, 0.1288, 0.4861], ["Zr", 0.7041, 0.1762, 0.4384], ["O", 0.2939, 0.8333, 0.8513], ["O", 0.8577, 0.2618, 0.4056], ["O", 0.2074, 0.321, 0.0481], ["O", 0.4476, 0.6896, 0.1591], ["Al", 0.2375, 0.2789, 0.4328], ["O", 0.9522, 0.8887, 0.4673], ["Al", 0.4513, 0.3379, 0.3193], ["Al", 0.3715, 0.5535, 0.6131], ["Zr", 0.7373, 0.9545, 0.13], ["O", 0.1209, 0.8755, 0.0363], ["O", 0.3358, 0.7088, 0.6395], ["O", 0.6119, 0.1631, 0.7877], ["O", 0.5628, 0.9474, 0.2262], ["O", 0.1368, 0.322, 0.5491], ["Al", 0.5775, 0.907, 0.3882], ["Al", 0.2567, 0.5575, 0.3598], ["O", 0.5097, 0.1428, 0.9835], ["Al", 0.4621, 0.1633, 0.8221], ["O", 0.6104, 0.736, 0.3271], ["Al", 0.0275, 0.5984, 0.8939], ["O", 0.5679, 0.0617, 0.4503], ["O", 0.4455, 0.2658, 0.1729], ["O", 0.7707, 0.4375, 0.1914], ["O", 0.7225, 0.487, 0.4401], ["Al", 0.1777, 0.3572, 0.1966], ["O", 0.5244, 0.4859, 0.2897], ["O", 0.7161, 0.875, 0.4592], ["O", 0.3941, 0.0892, 0.7], ["Al", 0.9118, 0.3835, 0.1465], ["Al", 0.8273, 0.9241, 0.5591], ["O", 0.8575, 0.814, 0.6639], ["O", 0.1969, 0.2676, 0.8229], ["Al", 0.7369, 0.1948, 0.7019], ["O", 0.0889, 0.0026, 0.3082], ["O", 0.3936, 0.2605, 0.4459], ["O", 0.9113, 0.6605, 0.8108], ["O", 0.4113, 0.3046, 0.8766], ["O", 0.9288, 0.2324, 0.1681], ["Al", 0.0944, 0.5147, 0.5223], ["Al", 0.5003, 0.8312, 0.1272], ["Zr", 0.2688, 0.4249, 0.8952], ["Al", 0.272, 0.6808, 0.7989], ["Al", 0.9107, 0.1343, 0.0429], ["Al", 0.4943, 0.6405, 0.3045], ["O", 0.9731, 0.2827, 0.697], ["O", 0.1192, 0.6736, 0.7917], ["O", 0.1449, 0.2412, 0.2962], ["Zr", 0.9777, 0.8237, 0.1065], ["Al", 0.1236, 0.2433, 0.6893], ["O", 0.2857, 0.9373, 0.5669], ["O", 0.4422, 0.8783, 0.449], ["Al", 0.7302, 0.4607, 0.0336], ["O", 0.8122, 0.8302, 0.2267], ["O", 0.8707, 0.3991, 0.9946], ["O", 0.3162, 0.5207, 0.7548], ["O", 0.0601, 0.4451, 0.8724], ["O", 0.7795, 0.0775, 0.5983], ["Al", 0.0257, 0.7347, 0.4181], ["Zr", 0.1062, 0.9786, 0.5091], ["O", 0.7613, 0.5664, 0.6377], ["O", 0.2702, 0.6185, 0.9515], ["O", 0.3712, 0.659, 0.3951], ["Zr", 0.4152, 0.0842, 0.1398], ["O", 0.6165, 0.8462, 0.0352], ["O", 0.0139, 0.1902, 0.9448], ["Al", 0.6716, 0.4279, 0.3078], ["Zr", 0.9439, 0.1143, 0.3082], ["O", 0.9566, 0.442, 0.5148], ["O", 0.3634, 0.0562, 0.3026], ["O", 0.8027, 0.2489, 0.8362], ["O", 0.8295, 0.839, 0.0005], ["O", 0.0944, 0.8789, 0.679], ["O", 0.1384, 0.0926, 0.667]]}, "run_times": ["r²SCAN and HSE06 on the channel's crystal in our DFT code (4 atoms): 11 s on 16 vCPUs (Intel Xeon).", "melt and quench of the insulator on the channel with PET-MAD, 10 runs (294 atoms): 998 to 1,657 s each on 16 vCPUs (AMD EPYC, Intel Xeon).", "r²SCAN relaxation of the stack in our DFT code, 10 runs (384 atoms): 282 to 638 s each on 16 vCPUs (AMD EPYC, Intel Xeon).", "melt, quench and vibrations of the glass with PET-MAD, on its energy's gradient, 6 runs (117 atoms): 4,792 to 5,523 s each on 4 vCPUs (AMD EPYC).", "r²SCAN relaxation of the glass in our DFT code, 6 runs (117 atoms): 91 to 323 s each on 16 vCPUs (AMD EPYC, Intel Xeon).", "levels of the glass in our DFT code, once with HSE06 and twice with dielectric-dependent PBE0, 6 runs (117 atoms): 148 to 467 s each on 16 vCPUs (AMD EPYC, Intel Xeon)."]}